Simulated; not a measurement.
{"formula": "EuPdZn", "space_group": "Pnma", "property": "magnetic moments under pressure", "method": {"name": "r²SCAN, from cells of slightly less and more volume with the shape and atoms relaxed, at 0 K", "program": "dft", "known_error": "In our tests of r²SCAN on three strongly magnetic metals, the net moment's fall with pressure was within 12% of the measured one in two of them, but three times too small in YFe₂, and in 29 crystals whose d ln m/d ln V was 1 or more, another meta-GGA found no magnetic order in half, and typically differed by a factor of two in the rest."}, "notes": ["The remaining notes are on the crystal's structure and ground state.", "r²SCAN puts Eu's filled 4f levels too high, which narrows the gap of a compound of divalent Eu or closes it, and its volume can be 5% too small.", "r²SCAN can choose the wrong magnetic order in a metal."], "caution": "The crystal's structure or ground state is in some doubt; see the notes after the results.", "values": {"log_moment_slope_with_log_volume": 0.0, "hydrostatic_bulk_modulus_GPa": 68.1}, "structure": {"cell": {"a": 7.238, "b": 4.476, "c": 7.76}, "sites": [["Eu", "4c", 0.0123, 0.25, 0.1955], ["Pd", "4c", 0.296, 0.25, 0.9015], ["Zn", "4c", 0.1694, 0.25, 0.5787]], "relaxed_in": "r²SCAN", "starting_structure": "a calculated one from the Materials Project"}, "ground_state": {"method": "r²SCAN", "program": "dft", "energy_above_hull_meV_per_atom": 0, "magnetic_order": "ferromagnetic"}, "notes_on_the_results": {"notes": ["With 2% less and more volume (steps of 0.02 in ln V), and the shape and atoms relaxed, in the same magnetic order, the pressure changes by +1.43 and −1.30 GPa, which is a bulk modulus of 68.1 GPa. Each 1% of volume changes a by 0.47%, b by 0.26% and c by 0.27%.", "The integral of the spin density's size, which is 2.40 μB per atom, changes by 0.00% when squeezed and by +0.01% when stretched, so d ln m/d ln V is 0.00. The net moment doesn't change.", "The remaining notes are on the crystal's structure and ground state.", "Learned potentials relaxed some other structures of this formula and put them higher, and DFT didn't calculate them, so one may still be lower."]}, "run_times": {"this_property": ["r²SCAN relaxation in a fixed cell, 6 runs (12 atoms, 360 k-points, spin-polarised): from 31 s (1 step) to 78 s (3 steps) on 16 vCPUs, summing to 5.8 min."]}}